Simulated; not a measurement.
{"formula": "Mo4Cr", "space_group": "I4/m", "property": "orbital make-up of the electronic states", "method": {"name": "r²SCAN, with Löwdin's projections of the states", "program": "our DFT code", "known_error": "In our tests on 61 crystals, our DFT code and VASP agreed within 0.05 eV on a centre and 1 point on a share nine times in ten, but another choice of orbitals often changes a share by 10 to 60% of itself, and typically moves a centre by 0.1 eV, or by 0.3 for an early metal's d and 0.7 for a metal's p."}, "notes": ["Our DFT code projects the states on free atoms' orbitals, made orthogonal by Löwdin's method, and our own script averages over energy, so counts and shares are approximate.", "A shell's centre is the mean energy of the middle 80% of its filled states, over all its element's atoms, and its marks are the means around their 10% and 90% points. Its count includes its share of the bonds, so a formally empty shell has one too.", "Energies are from the Fermi level, and states are counted down to −17 eV. A shell may have gaps between its marks, so its centre is a mean and needn't be a level. Weight in a distant band can pull a mark far out, and the centre too.", "Densities of states are of both spins, and are converged to about 5%, except beside narrow peaks and in dips. Those at the Fermi level are averaged over about 0.1 eV, so beside a steep edge they take in its tail.", "The rest of the states lies in shells that aren't named, such as most elements' outer s, or in no orbital, as between the atoms. Most metals' empty p shells aren't projected on, so their neighbours' counts and shares take in part of that weight.", "The remaining notes are on the crystal's structure and ground state.", "r²SCAN puts the magnetic metals Cr, Fe and Co too low in energy beside many of their compounds, so one that has been made can seem unstable, most of all where that element is among its competing phases.", "r²SCAN can give a metal moments that are too large, or that the real one lacks, and can choose the wrong order."], "values": {"filled_shells": {"Mo 4d": {"electrons_per_atom": 5.2, "centre_eV": -2.91, "lower_mark_eV": -4.7, "upper_mark_eV": -1.1}, "Cr 3d": {"electrons_per_atom": 5.0, "centre_eV": -2.29, "lower_mark_eV": -4.1, "upper_mark_eV": -0.8}}, "states_at_the_fermi_level_per_eV_per_atom": 0.4, "mean_states_per_eV_per_atom_in_ranges_from_the_fermi_level": {"−1.5 to 0 eV": 0.74, "−0.3 to 0 eV": 0.4, "0 to 0.3 eV": 0.51, "0 to 1.5 eV": 1.05}, "shares_at_the_fermi_level_percent": {"Mo 4d": 61, "Cr 3d": 23, "the rest": 15}, "states_at_the_fermi_level_per_eV_per_atom_of_its_element": {"Mo 4d": 0.3, "Cr 3d": 0.46}}, "structure": {"cell": {"a": 6.946, "c": 3.112}, "sites": [["Mo", "8h", 0.2009, 0.3984, 0], ["Cr", "2a", 0, 0, 0]], "relaxed_in": "r²SCAN", "starting_structure": "a calculated one from the Alexandria database"}, "ground_state": {"method": "r²SCAN", "program": "our DFT code", "energy_above_hull_meV_per_atom": 97, "magnetic_order": "antiferromagnetic"}, "notes_on_the_results": {"notes": ["Within 1.5 eV of the Fermi level the density of states, per eV and atom and averaged over about 0.1 eV, is highest (1.45) at the upper end of that range. Within 1.5 eV of the Fermi level it is lowest (0.38) at −0.05 eV."]}, "run_times": {"this_property": ["Our DFT code, r²SCAN single point with density of states (10 atoms, 275 k-points, 2,100-point k-mesh for the density of states, spin-polarised): 29 s on 16 vCPUs (AMD EPYC)."]}}